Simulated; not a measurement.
{"material": "amorphous SiO₂/largely crystalline HfO₂ with an oxide layer of 75% Yb and 25% Sr", "family": "dipole layers between amorphous silica and largely crystalline hafnia", "design": {"dopant": "Yb", "codopant": "Sr", "share": 25}, "added_cations_1e14_per_cm2": {"Sr": 1.81, "Yb": 5.44}, "method": "Learned potentials made this structure. NEP89 quenched the two films, and PET-MAD relaxed them, and then, with every mass set to 25 u, melted the middle of the stack at 5000 K, held it at 3200 K for 4.5 ps, cooled it to 1400 K in 9 ps and then to 100 K, and relaxed it. r²SCAN in VASP at 420 eV (PAW, Γ point, dipole correction) then relaxed it for up to 12 steps, towards 0.12 eV/Å. Atoms tagged 0 stayed where the potentials put them, and those tagged 2 moved as one body. A threshold shift is the vacuum step of a blank, which is the same stack with a layer of HfO₂, less this stack's. The learned potential is poor for open 4f shells, so it melted Lu in place of Yb, and only the DFT relaxation tells the two apart. There Yb is trivalent, with its 4f electrons held in the core, so their levels are left out of the gap. Our DFT code has no PAW file of Eu, Gd or Yb with 4f in the core, so VASP calculated these cells. The undoped ones are our DFT code's.", "check_against_measurements": "This method missed its check: for six elements, differences between mean shifts were 0.32 V off, where 0.25 was allowed and predicting no change gives 0.44. That supports a large change's direction, and not its size. The other quantities are unchecked. Measured with Sr alone, in other stacks: the most negative of five caps of unknown dose (Kirsch et al., Applied Physics Letters, 2008), whose shifts were 0.25 to 0.6 V in size (Sivasubramani et al., VLSI Symposium 2007). No measured shift was compared for Yb.", "limits": "There is no silicon channel, gate metal or fixed charge, and the layer was put at the interface by hand. The potentials have no explicit long-range electrostatics. PET-MAD's energies favour large dipoles more than r²SCAN's do, so it probably exaggerates differences between layers. The slab's free faces can set its gap. The melt's height is fixed by an assumed volume for each oxide, which the added thickness mostly repeats.", "note": "This is one small glass. Its step scatters from glass to glass by 0.6 to 1.2 V, depending on the layer, so only the mean of many is a prediction. A state's shares are of its weight inside VASP's PAW spheres, and another division would give other shares.", "zero_of_the_shifts": "The blank only adds HfO₂ to HfO₂, which should shift nothing, yet its vacuum step lies 0.26 ± 0.05 V from that of the stack with no layer, for an unknown cause. So the zero of these shifts is unsure by about that much, and those from the blank were mostly more negative than the measured ones.", "threshold_shift_of_all_cells_V": {"mean": -0.468, "standard_error": 0.078, "cells": 127, "mean_from_the_stack_with_no_layer": -0.205}, "r2SCAN": {"vacuum_step_hafnia_less_silica_eV": -0.625, "slab_gap_eV": 4.293, "highest_filled_state_shares": {"Si": 0.0, "O": 0.88, "Hf": 0.05, "Yb": 0.07, "Sr": 0.0}, "lowest_empty_state_shares": {"Si": 0.0, "O": 0.16, "Hf": 0.84, "Yb": 0.01, "Sr": 0.0}, "threshold_shift_V": -1.467, "largest_force_left_eV_per_angstrom": 0.298, "dopants": {"Sr": {"effective_coordination_number": 5.51, "oxygen_bond_angstrom": 2.624, "share_of_its_oxygens_on_Si": 0.6, "share_of_its_oxygens_on_Hf": 0.53}, "Yb": {"effective_coordination_number": 4.84, "oxygen_bond_angstrom": 2.191, "share_of_its_oxygens_on_Si": 0.5, "share_of_its_oxygens_on_Hf": 0.45}}, "Si_O_Si_bridges": 41, "oxygens_on_one_Si": 14, "O_O_bonds": 0}, "structure_from_the_learned_potentials": {"cell_angstrom": [10.5, 10.5, 29.0], "elements": "Si O Si Si Si O O O O Si O O Si O O O O O Si O O Si O O Si Si O Si O Si O O O O Si O O Si O Si O O O Si Si O Si Si Si O Si O O O Si O O O O O O O O Si O O O O O Si O O O Hf Hf Hf Hf Hf Hf O Hf O Hf O O O O O Hf Hf O O O O Hf O O O Hf O O O O O Hf O O O O Hf Hf Hf Hf O O O O O O O O Hf O Hf O O O Hf O O O O Hf O O O O Hf O Hf O O Hf O O O O Yb O Yb O O Yb Yb O Yb Sr O Sr Yb O O O", "tags": "1111011000111011111000110010011000100100011110010011110001100100001101111212212111112121222112222111121212112122121122111121122111221122222212221111111111111111111", "positions_angstrom": [[0.226, 6.926, 11.336], [0.53, 7.888, 12.555], [6.508, 7.84, 11.64], [2.398, 7.48, 9.445], [8.864, 7.868, 6.296], [10.317, 2.711, 12.052], [1.586, 6.497, 10.445], [5.533, 2.681, 6.633], [7.373, 4.471, 5.993], [2.384, 2.802, 8.849], [3.062, 8.299, 14.603], [9.165, 3.901, 10.177], [7.897, 2.254, 15.471], [10.433, 10.126, 8.524], [4.888, 10.242, 10.396], [9.248, 1.374, 9.796], [9.66, 7.515, 10.188], [3.318, 1.759, 9.654], [8.252, 7.43, 9.38], [9.747, 3.645, 5.345], [7.304, 3.575, 8.438], [9.928, 2.061, 5.725], [8.757, 2.631, 14.115], [2.807, 8.748, 10.365], [4.35, 5.27, 8.753], [6.373, 3.944, 7.144], [4.281, 5.243, 12.669], [0.784, 9.171, 7.512], [3.167, 4.187, 8.634], [5.551, 5.015, 11.703], [6.541, 3.737, 11.99], [6.188, 0.344, 5.615], [8.029, 0.079, 7.46], [1.421, 7.861, 8.198], [10.085, 2.615, 10.477], [2.064, 2.247, 7.386], [4.922, 0.519, 7.967], [6.125, 2.164, 11.693], [10.311, 8.581, 6.375], [8.949, 4.845, 6.126], [3.718, 6.763, 8.833], [6.575, 6.254, 11.843], [10.334, 5.454, 11.865], [8.456, 4.561, 8.938], [4.772, 1.046, 9.484], [1.906, 10.106, 6.829], [2.13, 1.106, 6.252], [7.668, 7.335, 14.282], [5.07, 1.144, 6.467], [5.334, 5.141, 7.485], [3.643, 1.208, 13.332], [3.504, 6.606, 18.289], [7.502, 8.338, 12.846], [7.744, 5.904, 9.421], [7.746, 10.481, 5.854], [3.649, 1.097, 5.669], [9.071, 6.394, 5.621], [5.045, 4.93, 10.164], [5.881, 2.053, 10.064], [9.815, 1.931, 7.354], [0.899, 1.515, 5.254], [3.301, 10.304, 12.504], [9.45, 4.824, 7.683], [9.256, 0.728, 8.293], [8.181, 7.773, 7.781], [7.981, 8.925, 5.415], [4.96, 8.259, 11.935], [7.164, 1.095, 12.188], [8.751, 1.072, 5.137], [3.922, 9.39, 11.344], [7.129, 8.286, 10.21], [1.065, 2.936, 9.785], [5.047, 9.032, 19.767], [7.006, 8.98, 23.434], [3.626, 5.082, 19.685], [8.756, 6.396, 22.335], [5.254, 1.144, 22.332], [1.682, 2.035, 18.213], [5.254, 6.393, 22.336], [1.609, 6.018, 20.129], [8.939, 1.921, 18.478], [0.44, 5.375, 17.911], [6.91, 5.044, 19.598], [1.457, 2.899, 16.424], [1.753, 10.275, 23.803], [7.242, 0.792, 18.066], [0.009, 4.987, 21.856], [1.522, 10.439, 15.679], [0.006, 8.982, 23.435], [1.754, 6.394, 22.339], [0.002, 10.236, 21.85], [1.807, 0.91, 20.195], [2.733, 3.655, 18.668], [3.503, 10.231, 21.848], [0.005, 3.73, 23.436], [7.006, 2.257, 22.044], [1.753, 2.58, 23.86], [8.494, 5.984, 13.992], [9.363, 4.37, 13.237], [8.74, 6.041, 20.241], [0.068, 0.606, 18.154], [8.756, 7.831, 23.862], [6.64, 6.096, 17.98], [5.254, 10.272, 23.805], [6.839, 10.233, 19.754], [0.006, 7.513, 22.044], [10.258, 8.213, 18.906], [7.264, 8.677, 18.601], [8.753, 10.273, 23.809], [3.598, 10.413, 19.709], [8.756, 1.145, 22.334], [3.505, 8.98, 23.433], [0.248, 9.91, 19.712], [1.755, 7.834, 23.863], [5.275, 1.008, 20.227], [9.18, 2.198, 16.512], [7.007, 10.23, 21.849], [3.504, 7.506, 22.047], [3.263, 5.075, 15.612], [7.473, 0.66, 15.236], [3.389, 0.856, 17.901], [5.408, 7.561, 18.408], [0.004, 2.264, 22.042], [1.389, 7.259, 18.293], [8.8, 0.586, 20.163], [7.006, 7.507, 22.045], [8.752, 5.022, 23.806], [1.38, 4.95, 16.069], [0.168, 2.91, 19.278], [8.357, 3.706, 19.176], [5.255, 2.58, 23.859], [3.501, 4.979, 21.853], [10.258, 4.831, 19.716], [2.287, 2.061, 13.5], [7.002, 4.981, 21.851], [3.504, 2.257, 22.045], [5.253, 5.022, 23.809], [3.504, 3.729, 23.436], [8.756, 2.581, 23.862], [1.752, 1.146, 22.331], [4.332, 0.902, 14.754], [5.255, 7.832, 23.859], [7.005, 3.728, 23.434], [1.755, 5.023, 23.815], [8.442, 8.478, 15.148], [5.224, 8.867, 16.85], [2.141, 9.028, 19.159], [3.526, 9.929, 15.954], [1.208, 7.12, 16.264], [8.269, 10.368, 13.441], [6.18, 7.066, 14.773], [5.257, 3.962, 19.226], [7.244, 9.538, 16.649], [4.21, 6.571, 14.422], [6.72, 3.204, 15.861], [0.565, 1.615, 14.746], [4.666, 3.099, 16.856], [10.254, 10.432, 13.761], [2.096, 4.056, 12.139], [0.901, 8.683, 14.53], [0.499, 4.43, 14.339], [4.627, 2.08, 12.362], [5.293, 6.336, 20.252]]}, "structure_after_r2SCAN": {"cell_angstrom": [10.5, 10.5, 29.0], "elements": "Si O Si Si Si O O O O Si O O Si O O O O O Si O O Si O O Si Si O Si O Si O O O O Si O O Si O Si O O O Si Si O Si Si Si O Si O O O Si O O O O O O O O Si O O O O O Si O O O Hf Hf Hf Hf Hf Hf O Hf O Hf O O O O O Hf Hf O O O O Hf O O O Hf O O O O O Hf O O O O Hf Hf Hf Hf O O O O O O O O Hf O Hf O O O Hf O O O O Hf O O O O Hf O Hf O O Hf O O O O Yb O Yb O O Yb Yb O Yb Sr O Sr Yb O O O", "tags": "1111011000111011111000110010011000100100011110010011110001100100001101111212212111112121222112222111121212112122121122111121122111221122222212221111111111111111111", "positions_angstrom": [[0.202, 6.771, 11.347], [0.42, 7.746, 12.571], [6.566, 7.853, 11.627], [2.384, 7.448, 9.456], [8.864, 7.868, 6.296], [10.272, 2.589, 12.027], [1.572, 6.444, 10.438], [5.533, 2.681, 6.633], [7.373, 4.471, 5.993], [2.384, 2.802, 8.849], [2.891, 8.079, 14.569], [9.166, 3.901, 10.178], [7.825, 1.86, 15.403], [10.433, 10.126, 8.524], [4.866, 10.231, 10.378], [9.218, 1.374, 9.783], [9.639, 7.363, 10.196], [3.253, 1.704, 9.647], [8.242, 7.397, 9.368], [9.747, 3.645, 5.345], [7.304, 3.575, 8.438], [9.928, 2.061, 5.725], [8.624, 2.348, 14.025], [2.819, 8.682, 10.413], [4.35, 5.27, 8.753], [6.373, 3.944, 7.144], [4.393, 5.33, 12.804], [0.784, 9.171, 7.512], [3.167, 4.187, 8.634], [5.564, 5.057, 11.732], [6.529, 3.739, 11.98], [6.188, 0.344, 5.615], [8.029, 0.079, 7.46], [1.421, 7.861, 8.198], [10.091, 2.6, 10.445], [2.064, 2.247, 7.386], [4.922, 0.519, 7.967], [6.06, 2.184, 11.664], [10.311, 8.581, 6.375], [8.949, 4.845, 6.126], [3.718, 6.763, 8.833], [6.623, 6.268, 11.785], [10.401, 5.283, 11.918], [8.451, 4.561, 8.94], [4.722, 1.033, 9.479], [1.906, 10.106, 6.829], [2.13, 1.106, 6.252], [7.885, 7.239, 14.148], [5.07, 1.144, 6.467], [5.334, 5.141, 7.485], [3.62, 1.144, 13.371], [3.368, 6.014, 18.174], [7.664, 8.298, 12.775], [7.681, 5.889, 9.374], [7.746, 10.481, 5.854], [3.649, 1.097, 5.669], [9.071, 6.394, 5.621], [4.981, 4.959, 10.215], [5.756, 2.122, 10.046], [9.815, 1.931, 7.354], [0.899, 1.515, 5.254], [3.322, 10.266, 12.514], [9.45, 4.824, 7.683], [9.256, 0.728, 8.293], [8.181, 7.773, 7.781], [7.981, 8.925, 5.415], [5.052, 8.313, 11.959], [7.101, 1.068, 12.028], [8.751, 1.072, 5.137], [3.943, 9.361, 11.354], [7.16, 8.311, 10.186], [1.046, 2.935, 9.757], [4.921, 8.544, 19.59], [6.9, 8.435, 23.296], [3.521, 4.54, 19.605], [8.65, 5.851, 22.197], [5.148, 0.6, 22.194], [1.546, 1.54, 18.071], [5.148, 5.849, 22.198], [1.508, 5.529, 20.049], [8.81, 1.403, 18.337], [0.386, 4.912, 17.836], [6.808, 4.545, 19.434], [1.545, 2.645, 16.392], [1.647, 9.73, 23.665], [7.143, 0.242, 17.879], [-0.097, 4.443, 21.718], [1.423, 10.288, 15.668], [-0.1, 8.438, 23.296], [1.648, 5.85, 22.201], [-0.104, 9.692, 21.712], [1.689, 0.409, 20.077], [2.589, 3.03, 18.832], [3.397, 9.687, 21.71], [-0.101, 3.186, 23.298], [6.9, 1.713, 21.906], [1.647, 2.036, 23.722], [8.437, 5.773, 13.817], [9.298, 4.115, 13.16], [8.628, 5.505, 20.105], [-0.059, 0.112, 18.046], [8.65, 7.287, 23.724], [6.453, 5.577, 17.81], [5.148, 9.728, 23.667], [6.724, 9.709, 19.572], [-0.1, 6.968, 21.906], [10.155, 7.721, 18.906], [7.051, 8.182, 18.317], [8.647, 9.729, 23.671], [3.486, 9.936, 19.603], [8.65, 0.6, 22.196], [3.399, 8.436, 23.295], [0.136, 9.446, 19.608], [1.649, 7.29, 23.725], [5.197, 0.475, 20.097], [9.158, 1.758, 16.384], [6.901, 9.686, 21.711], [3.398, 6.962, 21.909], [3.178, 4.873, 15.405], [7.415, 0.267, 15.077], [3.292, 0.397, 17.818], [5.236, 7.041, 18.284], [-0.102, 1.72, 21.904], [1.291, 6.804, 18.281], [8.671, 0.076, 20.02], [6.9, 6.962, 21.907], [8.646, 4.478, 23.668], [1.328, 4.689, 15.993], [0.008, 2.4, 19.102], [8.22, 3.188, 19.023], [5.149, 2.036, 23.721], [3.395, 4.435, 21.715], [10.16, 4.303, 19.594], [2.259, 1.989, 13.515], [6.896, 4.436, 21.713], [3.398, 1.713, 21.907], [5.147, 4.477, 23.67], [3.398, 3.184, 23.298], [8.65, 2.037, 23.724], [1.646, 0.602, 22.193], [4.234, 0.775, 14.818], [5.149, 7.287, 23.721], [6.899, 3.184, 23.296], [1.649, 4.479, 23.677], [8.809, 8.203, 15.074], [4.891, 8.214, 16.635], [2.05, 8.563, 19.032], [3.393, 9.689, 15.917], [1.113, 6.77, 16.266], [8.336, 10.408, 13.197], [6.409, 7.268, 14.79], [5.152, 3.474, 19.087], [7.04, 8.979, 16.357], [4.29, 6.588, 14.699], [6.656, 2.774, 15.891], [0.515, 1.49, 14.719], [4.508, 2.71, 16.7], [10.294, 10.338, 13.659], [2.182, 4.096, 12.373], [0.671, 8.536, 14.546], [0.345, 4.102, 14.369], [4.614, 2.071, 12.442], [5.196, 5.836, 20.12]]}, "run_times": ["melt and quench of 2 cells with the learned potential PET-MAD, 64 runs (163 atoms): 2,283 to 5,986 s each on 4 vCPUs (AMD EPYC, Intel Xeon).", "r²SCAN relaxation in VASP, 127 runs (163 atoms): 1,312 to 5,011 s each on 16 vCPUs (AMD EPYC, Intel Xeon).", "HSE06 single point in VASP, 4 runs (163 atoms): 970 to 1,998 s each on 16 vCPUs (AMD EPYC)."]}